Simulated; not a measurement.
{"formula": "SrMg2Sb2", "space_group": "P-3m1", "property": "Seebeck coefficient against doping and temperature", "of": {"carriers": "electrons"}, "method": {"name": "Boltzmann equation at a constant relaxation time, on r²SCAN's bands with spin–orbit coupling and without rVV10", "program": "The DFT code and BoltzTraP2 26.3.1"}, "notes": ["BoltzTraP2 interpolated the bands from 457 k-points that symmetry leaves distinct, and misses further points near the edges by about 1 meV.", "Each mass is that of one parabolic band with as many electrons and the same conductivity or Seebeck coefficient.", "The values without an axis are for grains of all orientations side by side.", "While one sign of carrier conducts, the coefficient depends on how the relaxation time changes with energy, and not on its length. The second set of values has scattering in proportion to the density of states, which in doped crystals missed measurements by more, nearly always falling short, and sometimes had the wrong sign.", "The highest power factor is sought among the dopings of 10¹⁷ to 10²¹ per cm³ that give the coefficient the carriers' own sign, and leave the Fermi level within 0.5 eV of the gap.", "Doping only moves the Fermi level in the static crystal's bands, which is crude at 10²¹ per cm³. Phonon drag and polarons are left out, and whether the crystal can be so doped or so heated isn't calculated.", "The remaining notes are on the crystal's structure and ground state.", "The gap in r²SCAN+rVV10 is typically 20 to 30% too narrow, by our tests.", "With spin–orbit coupling a gap in r²SCAN+rVV10 is usually too narrow, so it needn't be nearer the real one than the gap without."], "caution": "Some of these results are doubtful; see the notes after them.", "structure": {"cell": {"a": 4.708, "c": 7.821}, "sites": [["Sr", "1a", 0, 0, 0], ["Mg", "2d", "1/3", "2/3", 0.3723], ["Sb", "2d", "1/3", "2/3", 0.7429]], "relaxed_in": "r²SCAN+rVV10", "starting_structure": "a measured one from the Crystallography Open Database"}, "values": {"net_doping_per_cm3": [1e+18, 1e+19, 1e+20, 1e+21], "seebeck_coefficient_microvolt_per_K": {"300 K": [-512, -316, -139, -35], "600 K": [-604, -406, -216, -66], "900 K": [-648, -457, -263, -93]}, "seebeck_coefficient_with_scattering_by_density_of_states_microvolt_per_K": {"300 K": [-459, -265, -100, -20], "600 K": [-553, -356, -171, -41], "900 K": [-592, -409, -217, -62]}, "seebeck_coefficient_by_axis_microvolt_per_K": {"a": {"300 K": [-513, -317, -139, -34], "600 K": [-604, -406, -215, -66], "900 K": [-650, -457, -262, -94]}, "c": {"300 K": [-509, -314, -139, -41], "600 K": [-609, -411, -222, -65], "900 K": [-629, -462, -267, -82]}}, "conductivity_over_relaxation_time_1e18_per_ohm_m_s": {"300 K": [0.085, 0.85, 8.3, 73], "600 K": [0.081, 0.81, 8.0, 71], "900 K": [0.078, 0.78, 7.7, 69]}, "conductivity_over_relaxation_time_by_axis_1e18_per_ohm_m_s": {"a": {"300 K": [0.12, 1.2, 12, 99], "600 K": [0.11, 1.1, 11, 97], "900 K": [0.11, 1.1, 11, 94]}, "c": {"300 K": [0.02, 0.19, 1.9, 20], "600 K": [0.019, 0.19, 1.8, 19], "900 K": [0.019, 0.18, 1.8, 17]}}, "undoped_seebeck_coefficient_microvolt_per_K": {"600 K": -213, "900 K": -183}, "undoped_seebeck_coefficient_with_scattering_by_density_of_states_microvolt_per_K": {"600 K": 226, "900 K": 111}, "undoped_seebeck_coefficient_by_axis_microvolt_per_K": {"a": {"600 K": -400, "900 K": -318}, "c": {"600 K": 585, "900 K": 398}}, "undoped_conductivity_over_relaxation_time_1e18_per_ohm_m_s": {"600 K": 0.00014, "900 K": 0.01}, "undoped_conductivity_over_relaxation_time_by_axis_1e18_per_ohm_m_s": {"a": {"600 K": 0.00017, "900 K": 0.012}, "c": {"600 K": 8.1e-05, "900 K": 0.0058}}, "undoped_carriers_of_each_sign_per_cm3": {"600 K": 1000000000000000.0, "900 K": 7.8e+16}, "fermi_level_above_the_conduction_band_bottom_eV": {"300 K": [-0.09, -0.03, 0.06, 0.29], "600 K": [-0.23, -0.11, 0.02, 0.28], "900 K": [-0.4, -0.22, -0.03, 0.27]}, "conductivity_mass_in_electron_masses": {"300 K": [0.33, 0.33, 0.34, 0.39], "600 K": [0.35, 0.35, 0.35, 0.4], "900 K": [0.36, 0.36, 0.37, 0.41]}, "seebeck_mass_in_electron_masses": {"300 K": [1.2, 1.2, 1.2, 1.2], "600 K": [1.2, 1.2, 1.2, 1.1], "900 K": [1.2, 1.2, 1.2, 1.1]}, "highest_power_factor_over_relaxation_time_1e10_W_per_m_K2_s": {"300 K": 16, "600 K": 43, "900 K": 71}, "doping_at_that_power_factor_per_cm3": {"300 K": 1e+20, "600 K": 3e+20, "900 K": 4e+20}, "seebeck_coefficient_at_that_power_factor_microvolt_per_K": {"300 K": -134, "600 K": -140, "900 K": -152}, "gap_of_these_bands_eV": 1.14}, "ground_state": {"method": "r²SCAN+rVV10", "program": "dft", "energy_above_hull_meV_per_atom": 0, "magnetic_order": "none"}, "notes_on_the_results": {"notes": ["The bands have a gap of 1.14 eV, against a gap of 1.34 eV without spin–orbit coupling.", "Within 0.3 eV of their bottom, the conduction bands have minima at M (3 valleys). Valleys with a barrier of under 15 meV between them count as one.", "At 900 K and light doping, the undoped crystal's own electrons and holes shrink the second set's values, which then hang on the gap.", "The undoped values hang on the gap, and the coefficient above all on the assumption that electrons and holes have the same relaxation time. At 600 and 900 K the two sets disagree even in its sign, so the bands alone don't settle it. At 600 and 900 K they hold only for a perfect crystal, since a real one's defects can outnumber so few carriers. At 600 K the coefficient can be tens of μV/K off, since the sums count no state over 18 kT from the Fermi level. At 300 K the gap is too wide for the sums to give them."], "on_the_method": {"known_error": "In our only tests with gaps over 1 eV in r²SCAN, on three oxides and TiCoSb, whose gaps reach 2.2 eV, it fell short of all 14 measured coefficients, typically by a third."}}, "run_times": {"this_property": ["r²SCAN single point, 2 runs (5 atoms): 5 s (75 k-points) and 7 s (288 k-points) on 4 vCPUs (AMD EPYC).", "r²SCAN single point with band energies, 2 runs (5 atoms, 75 k-points): 6 s (bands at 22 k-points) and 9 s (bands at 68 k-points) on 4 vCPUs (AMD EPYC).", "r²SCAN+SOC single point with band energies (5 atoms, 75 k-points, bands at 38 k-points): 16 s on 4 vCPUs (AMD EPYC).", "r²SCAN+SOC single point with band energies, 3 runs (5 atoms, 75 k-points): from 12 s (bands at 113 k-points) to 18 s (bands at 212 k-points) on 16 vCPUs (AMD EPYC), summing to 45 s.", "BoltzTraP2, band interpolation and Boltzmann transport (5 atoms, 6 bands, 457 irreducible k-points): 18 s on 4 vCPUs (Intel Xeon).", "BoltzTraP2, band interpolation and search for valleys (5 atoms, 6 bands, 457 irreducible k-points): 16 s on 4 vCPUs (Intel Xeon).", "Together these used 17 vCPU-minutes."]}}